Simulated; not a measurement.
{"formula": "K2CuVS4", "space_group": "Fddd", "property": "infrared spectrum", "method": {"name": "r²SCAN+rVV10, from the harmonic vibrations at Γ and the Born charges, with the response to a field in r²SCAN", "program": "dft", "known_error": "In our tests of r²SCAN on 200 measured infrared and Raman lines of 41 crystals, half of the frequencies were within 1.6% and nine in ten within 7%, soft ones worst, but no intensity was compared with a measurement."}, "notes": ["By symmetry, the optical modes are 4Ag + 6B1g + 7B2g + 7B3g, seen in Raman spectra alone; 5B1u + 6B2u + 6B3u, seen in infrared spectra alone; and 4Au, seen in neither.", "Only a few kinds of bond are examined in naming a mode's motion, so it may also stretch others.", "The lines are at their harmonic, transverse frequencies. Stability away from Γ wasn't calculated. Intensities are areas, averaged over directions and for a mole of the formula as it's written. A relative one has the largest as 100, and is null where symmetry forbids the line. Brackets give the direction of the field that is absorbed. Only the main shares of the kinetic energy are given.", "The remaining notes are on the crystal's structure and ground state.", "r²SCAN+rVV10 puts Cu's and Ag's filled d levels too high, so such a compound's gap is typically 0.6 to 1.1 eV too narrow, and can close."], "values": {"infrared_active_lines": 17, "strongest_line_cm-1": 470, "its_intensity_km_per_mol": 722, "total_intensity_km_per_mol": 1564, "highest_polar_longitudinal_frequency_cm-1": 503, "lines": [{"frequency_cm-1": 37, "symmetry": "B3g", "relative_intensity": null, "raman_active": true, "kinetic_energy": "S 39%, K 29%, Cu 19%"}, {"frequency_cm-1": 38, "symmetry": "B2g", "relative_intensity": null, "raman_active": true, "kinetic_energy": "S 43%, Cu 29%, V 17%"}, {"frequency_cm-1": 54, "symmetry": "B3g", "relative_intensity": null, "raman_active": true, "kinetic_energy": "S 62%, K 27%"}, {"frequency_cm-1": 65, "symmetry": "B3u (∥ a)", "relative_intensity": 0, "raman_active": false, "kinetic_energy": "S 76%, K 23%"}, {"frequency_cm-1": 70, "symmetry": "B1g", "relative_intensity": null, "raman_active": true, "kinetic_energy": "Cu 56%, S 33%"}, {"frequency_cm-1": 86, "symmetry": "B2u (∥ b)", "relative_intensity": 3, "raman_active": false, "kinetic_energy": "K 71%, Cu 17%"}, {"frequency_cm-1": 89, "symmetry": "B2g", "relative_intensity": null, "raman_active": true, "kinetic_energy": "K 97%"}, {"frequency_cm-1": 96, "symmetry": "B3u (∥ a)", "relative_intensity": 4, "raman_active": false, "kinetic_energy": "K 69%, S 26%"}, {"frequency_cm-1": 97, "symmetry": "B1u (∥ c)", "relative_intensity": 5, "raman_active": false, "kinetic_energy": "Cu 48%, K 35%, S 16%"}, {"frequency_cm-1": 105, "symmetry": "B1g", "relative_intensity": null, "raman_active": true, "kinetic_energy": "K 90%"}, {"frequency_cm-1": 107, "symmetry": "B3g", "relative_intensity": null, "raman_active": true, "kinetic_energy": "K 54%, S 44%"}, {"frequency_cm-1": 112, "symmetry": "Ag", "relative_intensity": null, "raman_active": true, "kinetic_energy": "K 95%"}, {"frequency_cm-1": 117, "symmetry": "B2g", "relative_intensity": null, "raman_active": true, "kinetic_energy": "Cu 44%, S 43%"}, {"frequency_cm-1": 118, "symmetry": "B3u (∥ a)", "relative_intensity": 6, "raman_active": false, "kinetic_energy": "K 82%"}, {"frequency_cm-1": 119, "symmetry": "B2u (∥ b)", "relative_intensity": 3, "raman_active": false, "kinetic_energy": "K 64%, Cu 30%"}, {"frequency_cm-1": 123, "symmetry": "B1g", "relative_intensity": null, "raman_active": true, "kinetic_energy": "S 56%, V 19%, Cu 16%"}, {"frequency_cm-1": 123, "symmetry": "B1u (∥ c)", "relative_intensity": 10, "raman_active": false, "kinetic_energy": "K 40%, S 36%, V 16%"}, {"frequency_cm-1": 127, "symmetry": "Au", "relative_intensity": null, "raman_active": false, "kinetic_energy": "K 98%"}, {"frequency_cm-1": 127, "symmetry": "B2u (∥ b)", "relative_intensity": 12, "raman_active": false, "kinetic_energy": "S 39%, K 38%"}, {"frequency_cm-1": 128, "symmetry": "B3g", "relative_intensity": null, "raman_active": true, "kinetic_energy": "K 89%"}, {"frequency_cm-1": 131, "symmetry": "B2g", "relative_intensity": null, "raman_active": true, "kinetic_energy": "K 88%"}, {"frequency_cm-1": 186, "symmetry": "B2u (∥ b)", "relative_intensity": 0, "raman_active": false, "kinetic_energy": "S 78%, V 19%"}, {"frequency_cm-1": 187, "symmetry": "B1u (∥ c)", "relative_intensity": 0, "raman_active": false, "kinetic_energy": "S 78%, V 19%"}, {"frequency_cm-1": 188, "symmetry": "Au", "relative_intensity": null, "raman_active": false, "kinetic_energy": "S 98%"}, {"frequency_cm-1": 189, "symmetry": "B1g", "relative_intensity": null, "raman_active": true, "kinetic_energy": "S 73%, V 24%"}, {"frequency_cm-1": 191, "symmetry": "Ag", "relative_intensity": null, "raman_active": true, "kinetic_energy": "S 95%"}, {"frequency_cm-1": 200, "symmetry": "B2g", "relative_intensity": null, "raman_active": true, "kinetic_energy": "S 74%, V 22%"}, {"frequency_cm-1": 208, "symmetry": "B3u (∥ a)", "relative_intensity": 6, "raman_active": false, "kinetic_energy": "Cu 60%, S 29%"}, {"frequency_cm-1": 212, "symmetry": "B3g", "relative_intensity": null, "raman_active": true, "kinetic_energy": "Cu 60%, S 29%"}, {"frequency_cm-1": 244, "symmetry": "B1u (∥ c)", "relative_intensity": 2, "raman_active": false, "kinetic_energy": "S 80%, Cu 20%", "motion": "stretches Cu–S"}, {"frequency_cm-1": 245, "symmetry": "B1g", "relative_intensity": null, "raman_active": true, "kinetic_energy": "S 80%, Cu 20%", "motion": "stretches Cu–S"}, {"frequency_cm-1": 249, "symmetry": "B2g", "relative_intensity": null, "raman_active": true, "kinetic_energy": "S 79%, Cu 20%", "motion": "stretches Cu–S"}, {"frequency_cm-1": 250, "symmetry": "B2u (∥ b)", "relative_intensity": 1, "raman_active": false, "kinetic_energy": "S 78%, Cu 20%", "motion": "stretches Cu–S"}, {"frequency_cm-1": 286, "symmetry": "Ag", "relative_intensity": null, "raman_active": true, "kinetic_energy": "S 100%", "motion": "stretches Cu–S"}, {"frequency_cm-1": 286, "symmetry": "Au", "relative_intensity": null, "raman_active": false, "kinetic_energy": "S 100%", "motion": "stretches Cu–S"}, {"frequency_cm-1": 295, "symmetry": "B3u (∥ a)", "relative_intensity": 0, "raman_active": false, "kinetic_energy": "S 83%", "motion": "stretches Cu–S"}, {"frequency_cm-1": 297, "symmetry": "B3g", "relative_intensity": null, "raman_active": true, "kinetic_energy": "S 81%", "motion": "stretches Cu–S"}, {"frequency_cm-1": 415, "symmetry": "Au", "relative_intensity": null, "raman_active": false, "kinetic_energy": "S 100%", "motion": "stretches V–S"}, {"frequency_cm-1": 420, "symmetry": "Ag", "relative_intensity": null, "raman_active": true, "kinetic_energy": "S 100%", "motion": "stretches V–S"}, {"frequency_cm-1": 470, "symmetry": "B3u (∥ a)", "relative_intensity": 100, "raman_active": false, "kinetic_energy": "V 58%, S 40%", "motion": "stretches V–S"}, {"frequency_cm-1": 472, "symmetry": "B2u (∥ b)", "relative_intensity": 39, "raman_active": false, "kinetic_energy": "V 51%, S 48%", "motion": "stretches V–S"}, {"frequency_cm-1": 478, "symmetry": "B3g", "relative_intensity": null, "raman_active": true, "kinetic_energy": "V 56%, S 43%", "motion": "stretches V–S"}, {"frequency_cm-1": 478, "symmetry": "B1u (∥ c)", "relative_intensity": 25, "raman_active": false, "kinetic_energy": "S 50%, V 49%", "motion": "stretches V–S"}, {"frequency_cm-1": 482, "symmetry": "B2g", "relative_intensity": null, "raman_active": true, "kinetic_energy": "S 50%, V 49%", "motion": "stretches V–S"}, {"frequency_cm-1": 492, "symmetry": "B1g", "relative_intensity": null, "raman_active": true, "kinetic_energy": "S 53%, V 46%", "motion": "stretches V–S"}]}, "structure": {"origin_choice": 2, "cell": {"a": 5.378, "b": 12.738, "c": 22.366}, "sites": [["K", "16g", 0.125, 0.125, 0.4454], ["Cu", "8a", 0.125, 0.125, 0.125], ["V", "8b", 0.125, 0.125, 0.625], ["S", "32h", 0.1068, 0.2762, 0.9306]], "relaxed_in": "r²SCAN+rVV10", "starting_structure": "a calculated one from the Materials Project"}, "ground_state": {"method": "r²SCAN+rVV10", "program": "dft", "energy_above_hull_meV_per_atom": 0, "magnetic_order": "none"}, "notes_on_the_results": {"notes": ["The Born charges, as means over directions and each element's atoms, are 1.25 for K, 0.12 for Cu, 2.27 for V and −1.22 for S. A line's dipole needn't follow from the mean Born charges, since their principal values run from −0.34 to 0.35 for Cu, from 1.30 to 3.71 for V and from −2.64 to −0.41 for S."]}, "run_times": {"this_property": ["r²SCAN+rVV10 finite-difference Γ-point phonons with their ground state (16 atoms, 48 k-points): 68 s on 16 vCPUs (AMD EPYC).", "r²SCAN DFPT permittivity and Born charges with their ground state (16 atoms, 48 k-points, further k-points of its own for the field's response): 14 s on 16 vCPUs (AMD EPYC).", "Together these used 22 vCPU-minutes."]}}